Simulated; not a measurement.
{"step": "Sc(acac)* → Sc* + acac*", "abbreviations": {"acac": "acetylacetonate, C5H7O2"}, "face": "ScSi(010)", "about": "Part of a network of reactions for the thermal atomic layer deposition of ScSi on itself. The slab was cut from the crystal at rev-vdW-DF2's lattice (a = 3.975, b = 9.870, c = 3.658 Å), and is 7.6 Å thick, with its lowest 50% of atoms held and Sc and Si outermost. In rev-vdW-DF2 it had the lowest surface energy of 26 endings of 9 low-index faces that aren't polar, each in its smallest cell, at chemical potentials midway between those of the film's equilibria with its two neighbouring solids. In rev-vdW-DF2's tests of this slab with Cl, CO and an adatom, a finer k-mesh than the energies' moved an energy of adsorption by up to 0.01 eV (0.6%), a wider cell (where the site was the same) by 0.007 eV (0.3%), and more held layers by 0.02 eV (1.1%), where the percentages are of those energies' mean size. Its low work function can bring the program's warning of density in the vacuum, but 7.5 Å more vacuum moved the energies of HN(CH₃)₂, CH₃ and Br by at most 0.001 eV (0.1% of their binding).", "method": "Plane-wave PAW DFT in our DFT code. rev-vdW-DF2 made the structures and vibrations, from starts that learned potentials proposed, and r²SCAN+rVV10, optB88-vdW and RPBE are single points on those structures. optB88-vdW is close kin to rev-vdW-DF2, so their agreement shows little, and RPBE has no dispersion, so it binds large fragments too weakly. A star marks what is adsorbed. Each fragment is alone in its cell on a clean face, where a film that grows is crowded and rough. Energies are electronic, with no zero-point energy unless they say so. The slab is Sc32Si32, with its lowest 32 atoms held, in a cell of 1.16 nm² by 25 Å, with a dipole correction. Its k-mesh is 2×2 shifted for structures and 3×3 for energies, which are extrapolated from a Gaussian smearing of 0.2 eV. Each energy had a search for lower electronic states. rev-vdW-DF2's also tested for a magnet, and the other methods have spin only where it found one. Wavenumbers are with the slab held still, so by the reduced mass the stretch of a bond to one of its atoms is too low, by up to about half where that atom is much the lighter. Reactants and products are each at their lowest found, and apart, from runs that aren't among those timed here. Atoms count as bonded within 1.22 times the sum of their covalent radii plus 0.1 Å, and hollows of different stacking aren't told apart.", "search": "The learned potential PET-MAD began 32 scans, and refined the lowest, which it also tried at 24 other places. Another learned potential climbed from 32 copies of the lowest tops. DFT tried 4 of the lowest paths, and a lower one may exist. Moves between sites and conformers are taken to be faster than the step. One calculator jumped between all these structures, which is the likely cause of any warning on its trajectory's energy.", "known_errors": ["Against 15 barriers of small molecules on Ru, Rh, Ir and NiAl, derived from measurements (three are those of functionals that match molecular beams, one of them RPBE), the mean absolute error was 0.41 eV (46% of the mean size) in rev-vdW-DF2, 0.50 (55%) in r²SCAN+rVV10, 0.35 (39%) in optB88-vdW and 0.16 (18%) in RPBE. On average rev-vdW-DF2 put the 7 from the gas 0.56 eV (77%) too low, the 5 splittings on the surface 0.29 eV (31%) too low and the 3 recombinations 0.28 eV (22%) too high. In rev-vdW-DF2, 29 differences between them of over 0.2 eV (0.87 on average) were 58% off, and 86% had the right sign. So rev-vdW-DF2 missed our pass mark (0.2 eV and 25%, with differences under 50% off and 85% right in sign). RPBE met it. Trends between faces are barely tested. No measured case had a halogen, a precursor or a large ligand, or was on Mo or a silicide.", "In all 26 whole reactions that were checked against tabulated enthalpies (of metal halides, carbonyls and RuO₄), all four methods put the way from the gaseous precursor to the film too far uphill, by a mean 1.6 to 1.9 eV a molecule (47% to 57% of the mean size). Their spread doesn't show this error, and how it's shared among the steps is unknown.", "A random 162 steps were searched again on PET-MAD alone, about three times as hard and from another seed. In rev-vdW-DF2 its top was over 0.1 eV lower (about 14% of a typical barrier) in 24, and that much higher in 11. Only 10 of the lower ones were converged saddles that lead to the products, and those were at most 0.5 eV lower.", "As a test of the program alone, VASP made r²SCAN+rVV10 single points on the same structures for 1099 steps of smaller fragments without spin. Its barriers differed from our DFT code's by a mean 0.004 eV (0.6% of their mean size), and by at most 0.03."], "outcome": "The top is a saddle that was converged on DFT's forces, with a negative curvature along its mode. DFT relaxations from its two sides gave the structures before and after it. Those could stop at 0.05 eV/Å, so either may be a shelf and no true minimum.", "top_above_the_reactants_eV": {"rev-vdW-DF2": 2.51, "r²SCAN+rVV10": 2.65, "optB88-vdW": 2.45, "RPBE": 2.42, "range": "0.23 eV, 9% of their mean size (0.20 eV without RPBE)"}, "reaction_energy_eV": {"rev-vdW-DF2": 2.23, "r²SCAN+rVV10": 2.45, "optB88-vdW": 2.21, "RPBE": 2.48, "range": "0.27 eV, 12% of their mean size (0.24 eV without RPBE)", "signs": "agree"}, "rates": {"about": "By transition-state theory, at kT/h over the highest in free energy of the top and the two sides, with no tunnelling, diffusion or count of equivalent paths. Where two fragments meet, a constant is per site, and is to be multiplied by both coverages. The adsorbate's atoms vibrate harmonically on a rigid slab, with imaginary modes and those under 50 cm⁻¹ raised to that, which understates the entropy of what is loosely bound.", "°C": [200, 300, 400], "forward": {"rev-vdW-DF2_zero_point_change_to_the_top_eV": -0.04, "rev-vdW-DF2_prefactor_over_the_top_at_300_°C_per_s": "5.2e+13", "log10_rate_constant_per_s": {"rev-vdW-DF2": [-12.6, -8.0, -4.7], "r²SCAN+rVV10": [-14.1, -9.2, -5.7], "optB88-vdW": [-12.0, -7.4, -4.3], "RPBE": [-12.6, -8.0, -4.7], "range": [2.1, 1.8, 1.4], "range_without_RPBE": [2.1, 1.8, 1.4]}}, "backward": {"rev-vdW-DF2_zero_point_change_to_the_top_eV": 0.01, "rev-vdW-DF2_prefactor_over_the_top_at_300_°C_per_s": "2.6e+13", "log10_rate_constant_per_s": {"rev-vdW-DF2": [10.4, 11.0, 11.3], "r²SCAN+rVV10": [11.2, 11.6, 11.9], "optB88-vdW": [10.8, 11.3, 11.6], "RPBE": [13.0, 13.1, 13.1], "range": [2.6, 2.1, 1.8], "range_without_RPBE": [0.8, 0.6, 0.6]}}}, "in_rev-vdW-DF2": {"apart": {"Sc(acac)*": "Sc to 4 Sc and 1 Si; O to 1 Sc (×2)", "Sc*": "Sc to 4 Sc and 1 Si", "acac*": "O to 1 Sc (×2); C to 1 Sc (×2)"}, "along_the_path": {"before": {"eV_against_the_top_on_the_structures_mesh": -1.18, "parting_Sc1–C8_Å": 2.17, "bonded": "Sc to 2 Sc and 1 Si; C to 1 Sc (×2); O to 2 Sc (×2)"}, "top": {"eV_against_the_top_on_the_structures_mesh": 0.0, "parting_Sc1–C8_Å": 3.38, "bonded": "Sc to 4 Sc and 1 Si; O to 1 Sc (×2)"}, "after": {"eV_against_the_top_on_the_structures_mesh": -0.11, "parting_Sc1–C8_Å": 4.87, "bonded": "Sc to 4 Sc and 1 Si; O to 1 Sc (×2)"}}, "at_the_top": {"bonds_to_the_slab_Å": {"Sc1–Si(s)": [2.61], "Sc1–Sc(s)": [3.14, 3.14, 3.57, 3.57], "O7–Sc(s)": [2.01], "O15–Sc(s)": [2.02]}, "own_bonds_Å": {"C2–C6": 1.51, "C6–O7": 1.29, "C6–C8": 1.41, "C8–C10": 1.41, "C10–C11": 1.51, "C10–O15": 1.29}, "bader_charge_e": -0.77, "bader_charges_e": {"Sc1": 0.32, "C2": 0.01, "C6": 0.72, "O7": -1.22, "C8": -0.12, "C10": 0.72, "C11": 0.01, "O15": -1.22}, "work_function_eV": {"clean": 2.93, "with_it": 3.02}, "d_band_centre_of_the_bonded_atoms_when_clean_eV": 1.38, "moment_of_the_cell_μB": 1.63, "largest_move_of_a_slab_atom_Å": 0.21, "wavenumbers_cm-1": "66i 52 57 69 97 99 101 137 152 171 196 201 213 270 355 426 456 498 578 615 777 897 918 982 994 1000 1004 1170 1220 1340 1342 1354 1368 1404 1406 1428 1441 1471 2913 2913 2954 2955 3025 3027 3054", "structure_Å": "Sc1 0.00 0.00 2.07; C2 -3.91 -0.55 3.71; H3 -4.80 -0.85 4.29; H4 -4.26 0.19 2.97; H5 -3.18 -0.08 4.38; C6 -3.36 -1.76 3.00; O7 -4.14 -2.28 2.10; C8 -2.11 -2.29 3.38; H9 -1.62 -1.76 4.21; C10 -1.48 -3.50 3.00; C11 -0.23 -3.95 3.71; H12 0.54 -4.24 2.97; H13 0.18 -3.18 4.38; H14 -0.45 -4.85 4.30; O15 -1.93 -4.32 2.11; Si(s) 0.30 0.33 -0.51; Sc(s) -2.36 0.36 0.03; Sc(s) 2.95 0.32 0.08; Sc(s) 0.55 -2.32 0.03; Sc(s) 0.08 2.96 0.08; Sc(s) -4.80 -2.35 0.20; Sc(s) -1.94 -4.98 0.20"}}, "notes": ["In RPBE the top lies below the reactants or the products, so the barrier is only the rise to the higher of those."], "run_times": ["a search for a fragment's poses with the learned potential PET-MAD (79 atoms): 569 s on 16 vCPUs (Intel Xeon).", "a search for a step's saddles with the learned potential PET-MAD (79 atoms): 2,628 s on 16 vCPUs (Intel Xeon).", "rev-vdW-DF2 search for a saddle and its ends in our DFT code, with the learned potential PET-MAD choosing the steps, 2 runs (79 atoms): 2,080 to 2,632 s each on 16 vCPUs (AMD EPYC).", "rev-vdW-DF2 relaxation of a slab in our DFT code (64 atoms): 66 s on 16 vCPUs (Intel Xeon).", "rev-vdW-DF2 single point on a slab in our DFT code, with a search for lower electronic states, 3 runs (64 to 79 atoms): 26 to 355 s each on 16 vCPUs (AMD EPYC, Intel Xeon).", "r²SCAN+rVV10 single point on a slab in our DFT code, with a search for lower electronic states, 2 runs (64 to 79 atoms): 99 to 1,041 s each on 16 vCPUs (AMD EPYC).", "optB88-vdW single point on a slab in our DFT code, with a search for lower electronic states, 2 runs (64 to 79 atoms): 34 to 535 s each on 16 vCPUs (AMD EPYC, Intel Xeon).", "RPBE single point on a slab in our DFT code, with a search for lower electronic states, 2 runs (64 to 79 atoms): 48 to 384 s each on 16 vCPUs (Intel Xeon).", "searches for saddles and their ends with a learned potential, and not DFT (79 atoms): 33 s on one shared H100.", "rev-vdW-DF2 force constants of an adsorbate by finite differences in our DFT code, 3 runs (79 atoms): 640 to 1,122 s each on 16 vCPUs (AMD EPYC, Intel Xeon)."]}